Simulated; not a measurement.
{"formula": "SbPO4", "space_group": "P2_1/m", "property": "point defect", "of": {"defect": "interstitial Cu"}, "method": {"name": "r²SCAN+rVV10 supercell at one k-point, searched from several starting structures in PBEsol, corrected for its size, and set against HSE06's band edges", "program": "VASP 6.6.1, with our DFT code for the band edges and the permittivity, and pydefect 0.10.1 for the correction", "known_error": "This sort of defect wasn't checked systematically, but donors' levels deeper than 0.1 eV were 0.4 eV from measured ones on average, and anion vacancies' 0.6 eV; formation energies were 0.5 eV off for Schottky and Frenkel pairs, nearly all in halides, and a like calculation of neutral oxygen vacancies was 0.8 eV off."}, "notes": ["Charges from +3 to −1 were calculated, in a supercell of 48 atoms whose images lie 9.5 Å apart. There, at one mean-value k-point, away from Γ, VASP relaxed eleven defect structures with PBEsol, and then, with r²SCAN+rVV10, the best at each charge that the defect held. A relaxation stops, often at its first step in the second functional, once it is predicted to gain under 4 meV more in the first or 8 meV in the second, and that gain is counted. One that runs out of steps may have up to 50 meV left. The size correction (after Kumagai and Oba) uses a static permittivity of 6 to 33 by axis.", "Each charge's spin was chosen at a k-point that splits degenerate levels, and in PBEsol unless another came close there, so a higher one may be the true one. Only its likeliest places were calculated, so a lower one may have been missed. Only the nearest neighbours are listed, so longer bonds may be left out.", "The remaining notes are on the crystal's structure and ground state.", "The gap in r²SCAN+rVV10 is typically 20 to 30% too narrow, by our tests."], "caution": "Some of these results are doubtful; see the notes after them.", "values": {"stable_charges": null, "transition_levels": null, "formation_energy_with_fermi_level_at_valence_band_top_eV": null, "formation_energy_with_fermi_level_in_mid_gap_eV": null}, "structure": {"cell": {"a": 4.728, "b": 6.761, "c": 5.069, "beta": 94.91}, "sites": [["Sb", "2e", 0.2044, 0.25, 0.1733], ["P", "2e", 0.7227, 0.25, 0.6083], ["O", "2e", 0.3948, 0.25, 0.5523], ["O", "2e", 0.8277, 0.25, 0.3251], ["O", "4f", 0.1758, 0.5698, 0.2301]], "relaxed_in": "r²SCAN+rVV10", "starting_structure": "a calculated one from the Materials Project"}, "ground_state": {"method": "r²SCAN+rVV10", "program": "our DFT code", "energy_above_hull_meV_per_atom": 0, "magnetic_order": "none"}, "notes_on_the_results": {"notes": ["The band edges are HSE06's, by our DFT code, 5.5 eV apart. Aligned by the mean electrostatic potential, HSE06's valence-band top lies 0.52 eV below r²SCAN+rVV10's, and its conduction-band bottom 0.38 eV above r²SCAN+rVV10's, whose gap is 4.56 eV with the supercell's settings. These values leave out spin–orbit coupling, which narrows the ground state's gap by 0.03 eV. Unless it is said below, a deep level stays put while those edges move, so its depth changes by that edge's shift.", "The defect's levels aren't settled, since at a charge of −1 the whole cell rearranged. Started from the same rearrangement, the perfect supercell gains nothing that matters in PBEsol, so the rearrangement is the defect's own, and reaches too far for this cell.", "The study goes on without counting those runs of the defect, so none of the numbers below is settled. As the Fermi level rises through the gap, the defect's charge goes from +2 to +1, then −1. (+2/+1) lies 1.37 eV above the valence-band top and 4.10 eV below the conduction-band bottom. (+1/−1) lies 4.23 eV above the valence-band top and 1.23 eV below the conduction-band bottom. It takes more than one electron at once, but there the charge 0 lies 0.06 eV higher, so near that a negative U isn't shown.", "At a charge of +1, it has 3 O at 1.95 to 2.30 Å. At a charge of +2, with one unpaired electron and 66% of the atoms' spin on one Cu, it has 4 O at 1.91 to 2.10 Å. At a charge of −1, it has 3 O at 1.95 to 2.21 Å, 1 P at 2.34 Å and 1 Sb at 2.36 Å.", "Formation energy, not settled: 1.84 eV with the Fermi level in mid-gap (−2.25 eV at the valence-band top and 2.11 eV at the conduction-band bottom), under the conditions of growth that favour the defect most, with a chemical potential, counted from the element at 0 K, of 0.00 eV for Cu, in equilibrium with elemental Cu. Where the energy is below zero, the defect would form until it had moved the Fermi level.", "At a charge of +2 the defect can capture an electron from the conduction-band bottom, which frees 4.10 eV. Its luminescence isn't settled, since its levels aren't, so these numbers are only for information. The atoms then move, by 11.3 amu^½ Å in mass-weighted distance, and give 1.26 eV to phonons, so the emission peaks at 2.83 eV. Of that relaxation, 0.41 eV is the correction for the cell's size, mostly for the ions' polarisation beyond it. The motion and its forces are only those within the cell. By the forces that set off that motion, the phonons' mean energy is 61 meV, and so the Huang–Rhys factor is 21. That makes the band 0.65 eV wide at half its height in the cold, and 0.72 eV at 300 K. The two states' parabolas cross 1.6 eV up, which is the classical barrier to capture without light. Any error in HSE06's gap passes into these energies.", "At a charge of −1 at least one starting structure didn't settle, or rearranged the whole cell, and is left out. Where Cu has a partly filled d or f shell, its levels are less sure, since r²SCAN misplaces such a shell.", "These further numbers aren't settled. Another state at a charge of −1 isn't counted, since the whole cell rearranged. If it is counted, then by r²SCAN+rVV10's own states, at +3, +2, +1, 0 and −1, (+1/−1) lies 1.61 eV below the conduction-band bottom."]}, "run_times": {"this_property": ["Our DFT code, r²SCAN single point, 2 runs (12 atoms): 7 s (60 k-points) and 16 s (240 k-points) on 4 vCPUs (AMD EPYC).", "Our DFT code, r²SCAN single point with band energies (12 atoms, 60 k-points, bands at 128 k-points): 8 s on 16 vCPUs (AMD EPYC).", "Our DFT code, r²SCAN single point with band energies, 2 runs (12 atoms): 8 s (108 k-points, bands at 4 k-points) and 10 s (60 k-points, bands at 29 k-points) on 4 vCPUs (AMD EPYC).", "Our DFT code, HSE06 single point with band energies (12 atoms, 45 k-points, bands at 6 k-points): 54 s on 16 vCPUs (AMD EPYC).", "Our DFT code, r²SCAN DFPT Γ-point phonons, permittivity and Born charges with their ground state (12 atoms, 60 k-points, further k-points of its own for the field's response): 22 s on 16 vCPUs (AMD EPYC).", "pydefect, finite-size charge corrections, 17 runs: 2 to 3 s each on 4 vCPUs (AMD EPYC), summing to 35 s.", "Its runs, timed or not, include those on the perfect crystal, and any on an element, but not those behind its hull of competing phases."]}}